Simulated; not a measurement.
{"series": "A molecule breaks one of a surface atom's bonds (the etchant: HF; the surface: α-cristobalite SiO₂(101) with 4.9 F per nm²; the site: 1; the bond: to *O (a back bond); the atom's end groups: F₂; the atom's bonds to the solid: 2; the earlier steps: 1 × HF)", "what_changes": "the proton's relay", "about": "These values are gathered from the members' own records, and the series may have further members that aren't given here. A pair of members is compared in the methods that have both. The methods disagree on it if two put it in opposite orders, each by more than any stated margin, and it's otherwise too close to tell if one is within that margin. Signs are counted likewise. A percentage is null where the mean size is within the margin. Agreement between methods doesn't show that they're right.", "quantities": [{"quantity": "the barrier from the lowest earlier minimum on the surface to the saddle, in eV", "methods_and_checks": ["Plane-wave PAW DFT on slabs in VASP 6.6.1, with no zero-point terms. A learned potential proposed the structures, r²SCAN+rVV10 converged them, and any other method is a single point on those. Where 17 saddles from the same search were set against experiments, mostly for small molecules on silicon and metals, r²SCAN+rVV10's energy from the gas was off by 0.38 eV on average (70% of their mean size), and too low in 16. Against seven measured activation energies of eliminations from silanes, halodisilanes and germanes in the gas, r²SCAN+rVV10 with zero-point terms was off by 0.18 eV on average (8%), and missed our mark on the changes between like reactions (0.28 eV off, or about 100% of their mean size). On those molecules ωB97M-V (7%) and CCSD(T) (5%) met our marks. The highest step of one atom's removal didn't predict the measured activation energies of eight whole etches of Si and SiO₂, and missed our mark. Three of those, all by halogens or their atoms, had a stage for which no path to a stable product was found, and the other five were off by 0.8 eV on average (about 80%). These checks, and any counts of repeated searches, are from calculations in our DFT code, another code. The quickest 26 of 28 steps that were searched afresh in both codes had the same sort of outcome, though in one a search found only a part of the path. Their r²SCAN+rVV10 barriers and other energies differed by a mean 0.018 eV (under 2%), and by at most 0.05 eV but for two reaction energies (0.13 and 0.28 eV), whose searches probably found different products. The other 2 weren't compared. RPBE has no dispersion term, so can put a state that dispersion binds, as it does a large adsorbed molecule, far too high. The methods' agreement is therefore also counted without it. A value “on a cluster” is a hybrid's on the slab, corrected to the named method on a cluster that is cut from it, and so isn't independent of that hybrid's."], "members": [{"member": "HF", "r²SCAN+rVV10": 0.8, "CCSD(T) on a cluster": 1.12, "HSE06-D3(BJ)": 1.0, "rev-vdW-DF2": 0.82, "RPBE": 1.33, "ωB97M-V on a cluster": 0.96}, {"member": "NH₃", "note": "Only a later part of the step has a saddle."}, {"member": "none", "r²SCAN+rVV10": 1.07, "CCSD(T) on a cluster": 1.28, "HSE06-D3(BJ)": 1.15, "rev-vdW-DF2": 1.01, "RPBE": 1.19, "ωB97M-V on a cluster": 1.16}], "agreement": {"margin": 0.03, "all methods but CCSD(T) on a cluster and RPBE and ωB97M-V on a cluster": {"on_each_member's_sign": {"agree": 2, "disagree": 0}, "on_each_pair's_order": {"agree": 1, "disagree": 0}}, "all methods": {"on_each_member's_sign": {"agree": 2, "disagree": 0}, "on_each_pair's_order": {"agree": 0, "disagree": 1}}, "HSE06-D3(BJ) against r²SCAN+rVV10": {"on_each_member's_sign": {"agree": 2, "disagree": 0}, "on_each_pair's_order": {"agree": 1, "disagree": 0}, "mean_difference": 0.14, "mean_absolute_difference_as_percent_of_the_mean_size": 15.0, "mean_absolute_difference_in_changes_between_members_as_percent_of_their_mean_size": 44.4}, "rev-vdW-DF2 against r²SCAN+rVV10": {"on_each_member's_sign": {"agree": 2, "disagree": 0}, "on_each_pair's_order": {"agree": 1, "disagree": 0}, "mean_difference": -0.02, "mean_absolute_difference_as_percent_of_the_mean_size": 4.3, "mean_absolute_difference_in_changes_between_members_as_percent_of_their_mean_size": 29.6}, "CCSD(T) on a cluster against r²SCAN+rVV10": {"on_each_member's_sign": {"agree": 2, "disagree": 0}, "on_each_pair's_order": {"agree": 1, "disagree": 0}, "mean_difference": 0.265, "mean_absolute_difference_as_percent_of_the_mean_size": 28.3, "mean_absolute_difference_in_changes_between_members_as_percent_of_their_mean_size": 40.7}, "RPBE against r²SCAN+rVV10": {"on_each_member's_sign": {"agree": 2, "disagree": 0}, "on_each_pair's_order": {"agree": 0, "disagree": 1}, "mean_difference": 0.325, "mean_absolute_difference_as_percent_of_the_mean_size": 34.8, "mean_absolute_difference_in_changes_between_members_as_percent_of_their_mean_size": 151.9}, "ωB97M-V on a cluster against r²SCAN+rVV10": {"on_each_member's_sign": {"agree": 2, "disagree": 0}, "on_each_pair's_order": {"agree": 1, "disagree": 0}, "mean_difference": 0.125, "mean_absolute_difference_as_percent_of_the_mean_size": 13.4, "mean_absolute_difference_in_changes_between_members_as_percent_of_their_mean_size": 25.9}}}, {"quantity": "the largest rise on the whole way from the reactants to the products, any desorption included, in eV", "methods_and_checks": ["Plane-wave PAW DFT on slabs in VASP 6.6.1, with no zero-point terms. A learned potential proposed the structures, r²SCAN+rVV10 converged them, and any other method is a single point on those. Where 17 saddles from the same search were set against experiments, mostly for small molecules on silicon and metals, r²SCAN+rVV10's energy from the gas was off by 0.38 eV on average (70% of their mean size), and too low in 16. Against seven measured activation energies of eliminations from silanes, halodisilanes and germanes in the gas, r²SCAN+rVV10 with zero-point terms was off by 0.18 eV on average (8%), and missed our mark on the changes between like reactions (0.28 eV off, or about 100% of their mean size). On those molecules ωB97M-V (7%) and CCSD(T) (5%) met our marks. The highest step of one atom's removal didn't predict the measured activation energies of eight whole etches of Si and SiO₂, and missed our mark. Three of those, all by halogens or their atoms, had a stage for which no path to a stable product was found, and the other five were off by 0.8 eV on average (about 80%). These checks, and any counts of repeated searches, are from calculations in our DFT code, another code. The quickest 26 of 28 steps that were searched afresh in both codes had the same sort of outcome, though in one a search found only a part of the path. Their r²SCAN+rVV10 barriers and other energies differed by a mean 0.018 eV (under 2%), and by at most 0.05 eV but for two reaction energies (0.13 and 0.28 eV), whose searches probably found different products. The other 2 weren't compared. RPBE has no dispersion term, so can put a state that dispersion binds, as it does a large adsorbed molecule, far too high. The methods' agreement is therefore also counted without it. A value “on a cluster” is a hybrid's on the slab, corrected to the named method on a cluster that is cut from it, and so isn't independent of that hybrid's."], "members": [{"member": "HF", "r²SCAN+rVV10": 0.8, "CCSD(T) on a cluster": 1.12, "HSE06-D3(BJ)": 1.0, "rev-vdW-DF2": 0.82, "RPBE": 1.33, "ωB97M-V on a cluster": 0.96}, {"member": "NH₃", "note": "Only a later part of the step has a saddle."}, {"member": "none", "r²SCAN+rVV10": 1.07, "CCSD(T) on a cluster": 1.28, "HSE06-D3(BJ)": 1.15, "rev-vdW-DF2": 1.01, "RPBE": 1.28, "ωB97M-V on a cluster": 1.16}], "agreement": {"margin": 0.03, "all methods but CCSD(T) on a cluster and RPBE and ωB97M-V on a cluster": {"on_each_member's_sign": {"agree": 2, "disagree": 0}, "on_each_pair's_order": {"agree": 1, "disagree": 0}}, "all methods": {"on_each_member's_sign": {"agree": 2, "disagree": 0}, "on_each_pair's_order": {"agree": 0, "disagree": 1}}, "HSE06-D3(BJ) against r²SCAN+rVV10": {"on_each_member's_sign": {"agree": 2, "disagree": 0}, "on_each_pair's_order": {"agree": 1, "disagree": 0}, "mean_difference": 0.14, "mean_absolute_difference_as_percent_of_the_mean_size": 15.0, "mean_absolute_difference_in_changes_between_members_as_percent_of_their_mean_size": 44.4}, "rev-vdW-DF2 against r²SCAN+rVV10": {"on_each_member's_sign": {"agree": 2, "disagree": 0}, "on_each_pair's_order": {"agree": 1, "disagree": 0}, "mean_difference": -0.02, "mean_absolute_difference_as_percent_of_the_mean_size": 4.3, "mean_absolute_difference_in_changes_between_members_as_percent_of_their_mean_size": 29.6}, "CCSD(T) on a cluster against r²SCAN+rVV10": {"on_each_member's_sign": {"agree": 2, "disagree": 0}, "on_each_pair's_order": {"agree": 1, "disagree": 0}, "mean_difference": 0.265, "mean_absolute_difference_as_percent_of_the_mean_size": 28.3, "mean_absolute_difference_in_changes_between_members_as_percent_of_their_mean_size": 40.7}, "RPBE against r²SCAN+rVV10": {"on_each_member's_sign": {"agree": 2, "disagree": 0}, "on_each_pair's_order": {"agree": 0, "disagree": 1}, "mean_difference": 0.37, "mean_absolute_difference_as_percent_of_the_mean_size": 39.6, "mean_absolute_difference_in_changes_between_members_as_percent_of_their_mean_size": 118.5}, "ωB97M-V on a cluster against r²SCAN+rVV10": {"on_each_member's_sign": {"agree": 2, "disagree": 0}, "on_each_pair's_order": {"agree": 1, "disagree": 0}, "mean_difference": 0.125, "mean_absolute_difference_as_percent_of_the_mean_size": 13.4, "mean_absolute_difference_in_changes_between_members_as_percent_of_their_mean_size": 25.9}}}, {"quantity": "the saddle's energy from the gas, in eV", "methods_and_checks": ["Plane-wave PAW DFT on slabs in VASP 6.6.1, with no zero-point terms. A learned potential proposed the structures, r²SCAN+rVV10 converged them, and any other method is a single point on those. Where 17 saddles from the same search were set against experiments, mostly for small molecules on silicon and metals, r²SCAN+rVV10's energy from the gas was off by 0.38 eV on average (70% of their mean size), and too low in 16. Against seven measured activation energies of eliminations from silanes, halodisilanes and germanes in the gas, r²SCAN+rVV10 with zero-point terms was off by 0.18 eV on average (8%), and missed our mark on the changes between like reactions (0.28 eV off, or about 100% of their mean size). On those molecules ωB97M-V (7%) and CCSD(T) (5%) met our marks. The highest step of one atom's removal didn't predict the measured activation energies of eight whole etches of Si and SiO₂, and missed our mark. Three of those, all by halogens or their atoms, had a stage for which no path to a stable product was found, and the other five were off by 0.8 eV on average (about 80%). These checks, and any counts of repeated searches, are from calculations in our DFT code, another code. The quickest 26 of 28 steps that were searched afresh in both codes had the same sort of outcome, though in one a search found only a part of the path. Their r²SCAN+rVV10 barriers and other energies differed by a mean 0.018 eV (under 2%), and by at most 0.05 eV but for two reaction energies (0.13 and 0.28 eV), whose searches probably found different products. The other 2 weren't compared. RPBE has no dispersion term, so can put a state that dispersion binds, as it does a large adsorbed molecule, far too high. The methods' agreement is therefore also counted without it. A value “on a cluster” is a hybrid's on the slab, corrected to the named method on a cluster that is cut from it, and so isn't independent of that hybrid's."], "members": [{"member": "HF", "r²SCAN+rVV10": 0.09, "CCSD(T) on a cluster": 0.62, "HSE06-D3(BJ)": 0.44, "rev-vdW-DF2": 0.22, "RPBE": 1.2, "ωB97M-V on a cluster": 0.41}, {"member": "NH₃", "note": "Only a later part of the step has a saddle."}, {"member": "none", "r²SCAN+rVV10": 0.8, "CCSD(T) on a cluster": 1.13, "HSE06-D3(BJ)": 0.99, "rev-vdW-DF2": 0.82, "RPBE": 1.28, "ωB97M-V on a cluster": 1.0}], "agreement": {"margin": 0.03, "all methods but CCSD(T) on a cluster and RPBE and ωB97M-V on a cluster": {"on_each_member's_sign": {"agree": 2, "disagree": 0}, "on_each_pair's_order": {"agree": 1, "disagree": 0}}, "all methods": {"on_each_member's_sign": {"agree": 2, "disagree": 0}, "on_each_pair's_order": {"agree": 1, "disagree": 0}}, "HSE06-D3(BJ) against r²SCAN+rVV10": {"on_each_member's_sign": {"agree": 2, "disagree": 0}, "on_each_pair's_order": {"agree": 1, "disagree": 0}, "mean_difference": 0.27, "mean_absolute_difference_as_percent_of_the_mean_size": 60.7, "mean_absolute_difference_in_changes_between_members_as_percent_of_their_mean_size": 22.5}, "rev-vdW-DF2 against r²SCAN+rVV10": {"on_each_member's_sign": {"agree": 2, "disagree": 0}, "on_each_pair's_order": {"agree": 1, "disagree": 0}, "mean_difference": 0.075, "mean_absolute_difference_as_percent_of_the_mean_size": 16.9, "mean_absolute_difference_in_changes_between_members_as_percent_of_their_mean_size": 15.5}, "CCSD(T) on a cluster against r²SCAN+rVV10": {"on_each_member's_sign": {"agree": 2, "disagree": 0}, "on_each_pair's_order": {"agree": 1, "disagree": 0}, "mean_difference": 0.43, "mean_absolute_difference_as_percent_of_the_mean_size": 96.6, "mean_absolute_difference_in_changes_between_members_as_percent_of_their_mean_size": 28.2}, "RPBE against r²SCAN+rVV10": {"on_each_member's_sign": {"agree": 2, "disagree": 0}, "on_each_pair's_order": {"agree": 1, "disagree": 0}, "mean_difference": 0.795, "mean_absolute_difference_as_percent_of_the_mean_size": 178.7, "mean_absolute_difference_in_changes_between_members_as_percent_of_their_mean_size": 88.7}, "ωB97M-V on a cluster against r²SCAN+rVV10": {"on_each_member's_sign": {"agree": 2, "disagree": 0}, "on_each_pair's_order": {"agree": 1, "disagree": 0}, "mean_difference": 0.26, "mean_absolute_difference_as_percent_of_the_mean_size": 58.4, "mean_absolute_difference_in_changes_between_members_as_percent_of_their_mean_size": 16.9}}}, {"quantity": "the adsorption energy, in eV", "methods_and_checks": ["Plane-wave PAW DFT on slabs in VASP 6.6.1, with no zero-point terms. A learned potential proposed the structures, r²SCAN+rVV10 converged them, and any other method is a single point on those. Where 17 saddles from the same search were set against experiments, mostly for small molecules on silicon and metals, r²SCAN+rVV10's energy from the gas was off by 0.38 eV on average (70% of their mean size), and too low in 16. Against seven measured activation energies of eliminations from silanes, halodisilanes and germanes in the gas, r²SCAN+rVV10 with zero-point terms was off by 0.18 eV on average (8%), and missed our mark on the changes between like reactions (0.28 eV off, or about 100% of their mean size). On those molecules ωB97M-V (7%) and CCSD(T) (5%) met our marks. The highest step of one atom's removal didn't predict the measured activation energies of eight whole etches of Si and SiO₂, and missed our mark. Three of those, all by halogens or their atoms, had a stage for which no path to a stable product was found, and the other five were off by 0.8 eV on average (about 80%). These checks, and any counts of repeated searches, are from calculations in our DFT code, another code. The quickest 26 of 28 steps that were searched afresh in both codes had the same sort of outcome, though in one a search found only a part of the path. Their r²SCAN+rVV10 barriers and other energies differed by a mean 0.018 eV (under 2%), and by at most 0.05 eV but for two reaction energies (0.13 and 0.28 eV), whose searches probably found different products. The other 2 weren't compared. RPBE has no dispersion term, so can put a state that dispersion binds, as it does a large adsorbed molecule, far too high. The methods' agreement is therefore also counted without it. A value “on a cluster” is a hybrid's on the slab, corrected to the named method on a cluster that is cut from it, and so isn't independent of that hybrid's."], "members": [{"member": "HF", "r²SCAN+rVV10": -0.71, "CCSD(T) on a cluster": -0.5, "HSE06-D3(BJ)": -0.56, "rev-vdW-DF2": -0.59, "RPBE": -0.13, "ωB97M-V on a cluster": -0.55}, {"member": "NH₃", "note": "Its own record lists a doubt. Its path starts with one bond already parted, for which no saddle was located.", "r²SCAN+rVV10": -1.1, "CCSD(T) on a cluster": -0.89, "HSE06-D3(BJ)": -1.0, "rev-vdW-DF2": -1.01, "RPBE": -0.52, "ωB97M-V on a cluster": -0.97}, {"member": "none", "r²SCAN+rVV10": -0.27, "CCSD(T) on a cluster": -0.15, "HSE06-D3(BJ)": -0.17, "rev-vdW-DF2": -0.19, "RPBE": 0.09, "ωB97M-V on a cluster": -0.16}], "agreement": {"margin": 0.03, "all methods but CCSD(T) on a cluster and RPBE and ωB97M-V on a cluster": {"on_each_member's_sign": {"agree": 3, "disagree": 0}, "on_each_pair's_order": {"agree": 3, "disagree": 0}}, "all methods": {"on_each_member's_sign": {"agree": 2, "disagree": 1}, "on_each_pair's_order": {"agree": 3, "disagree": 0}}, "HSE06-D3(BJ) against r²SCAN+rVV10": {"on_each_member's_sign": {"agree": 3, "disagree": 0}, "on_each_pair's_order": {"agree": 3, "disagree": 0}, "mean_difference": 0.117, "mean_absolute_difference_as_percent_of_the_mean_size": 16.8, "mean_absolute_difference_in_changes_between_members_as_percent_of_their_mean_size": 6.0}, "rev-vdW-DF2 against r²SCAN+rVV10": {"on_each_member's_sign": {"agree": 3, "disagree": 0}, "on_each_pair's_order": {"agree": 3, "disagree": 0}, "mean_difference": 0.0967, "mean_absolute_difference_as_percent_of_the_mean_size": 13.9, "mean_absolute_difference_in_changes_between_members_as_percent_of_their_mean_size": 4.8}, "CCSD(T) on a cluster against r²SCAN+rVV10": {"on_each_member's_sign": {"agree": 3, "disagree": 0}, "on_each_pair's_order": {"agree": 3, "disagree": 0}, "mean_difference": 0.18, "mean_absolute_difference_as_percent_of_the_mean_size": 26.0, "mean_absolute_difference_in_changes_between_members_as_percent_of_their_mean_size": 10.8}, "RPBE against r²SCAN+rVV10": {"on_each_member's_sign": {"agree": 2, "disagree": 1}, "on_each_pair's_order": {"agree": 3, "disagree": 0}, "mean_difference": 0.507, "mean_absolute_difference_as_percent_of_the_mean_size": 73.1, "mean_absolute_difference_in_changes_between_members_as_percent_of_their_mean_size": 26.5}, "ωB97M-V on a cluster against r²SCAN+rVV10": {"on_each_member's_sign": {"agree": 3, "disagree": 0}, "on_each_pair's_order": {"agree": 3, "disagree": 0}, "mean_difference": 0.133, "mean_absolute_difference_as_percent_of_the_mean_size": 19.2, "mean_absolute_difference_in_changes_between_members_as_percent_of_their_mean_size": 6.0}}}, {"quantity": "the reaction energy, in eV", "methods_and_checks": ["Plane-wave PAW DFT on slabs in VASP 6.6.1, with no zero-point terms. A learned potential proposed the structures, r²SCAN+rVV10 converged them, and any other method is a single point on those. Where 17 saddles from the same search were set against experiments, mostly for small molecules on silicon and metals, r²SCAN+rVV10's energy from the gas was off by 0.38 eV on average (70% of their mean size), and too low in 16. Against seven measured activation energies of eliminations from silanes, halodisilanes and germanes in the gas, r²SCAN+rVV10 with zero-point terms was off by 0.18 eV on average (8%), and missed our mark on the changes between like reactions (0.28 eV off, or about 100% of their mean size). On those molecules ωB97M-V (7%) and CCSD(T) (5%) met our marks. The highest step of one atom's removal didn't predict the measured activation energies of eight whole etches of Si and SiO₂, and missed our mark. Three of those, all by halogens or their atoms, had a stage for which no path to a stable product was found, and the other five were off by 0.8 eV on average (about 80%). These checks, and any counts of repeated searches, are from calculations in our DFT code, another code. The quickest 26 of 28 steps that were searched afresh in both codes had the same sort of outcome, though in one a search found only a part of the path. Their r²SCAN+rVV10 barriers and other energies differed by a mean 0.018 eV (under 2%), and by at most 0.05 eV but for two reaction energies (0.13 and 0.28 eV), whose searches probably found different products. The other 2 weren't compared. RPBE has no dispersion term, so can put a state that dispersion binds, as it does a large adsorbed molecule, far too high. The methods' agreement is therefore also counted without it. A value “on a cluster” is a hybrid's on the slab, corrected to the named method on a cluster that is cut from it, and so isn't independent of that hybrid's. A relay comes back unchanged, so it can't change this energy. Any differences here only show which forms of the surface and the product each case's search found."], "members": [{"member": "HF", "note": "It's to the lowest product found, which is at another bond or site than the path. The path's own is -0.28 eV in r²SCAN+rVV10.", "r²SCAN+rVV10": -0.52, "HSE06-D3(BJ)": -0.4, "rev-vdW-DF2": -0.46, "RPBE": -0.29}, {"member": "NH₃", "note": "Its own record lists a doubt. It's to the lowest product found, which is at another bond or site than the path. The path's own is -0.40 eV in r²SCAN+rVV10.", "r²SCAN+rVV10": -0.52, "HSE06-D3(BJ)": -0.4, "rev-vdW-DF2": -0.46, "RPBE": -0.3}, {"member": "none", "note": "It's to the lowest product found, which is at another bond or site than the path. The path's own is -0.28 eV in r²SCAN+rVV10.", "r²SCAN+rVV10": -0.52, "HSE06-D3(BJ)": -0.41, "rev-vdW-DF2": -0.46, "RPBE": -0.29}], "agreement": {"margin": 0.03, "all methods but RPBE": {"on_each_member's_sign": {"agree": 3, "disagree": 0}, "on_each_pair's_order": {"agree": 0, "disagree": 0, "too_close_to_tell": 3}}, "all methods": {"on_each_member's_sign": {"agree": 3, "disagree": 0}, "on_each_pair's_order": {"agree": 0, "disagree": 0, "too_close_to_tell": 3}}, "HSE06-D3(BJ) against r²SCAN+rVV10": {"on_each_member's_sign": {"agree": 3, "disagree": 0}, "on_each_pair's_order": {"agree": 0, "disagree": 0, "too_close_to_tell": 3}, "mean_difference": 0.117, "mean_absolute_difference_as_percent_of_the_mean_size": 22.4, "mean_absolute_difference_in_changes_between_members_as_percent_of_their_mean_size": null}, "rev-vdW-DF2 against r²SCAN+rVV10": {"on_each_member's_sign": {"agree": 3, "disagree": 0}, "on_each_pair's_order": {"agree": 0, "disagree": 0, "too_close_to_tell": 3}, "mean_difference": 0.06, "mean_absolute_difference_as_percent_of_the_mean_size": 11.5, "mean_absolute_difference_in_changes_between_members_as_percent_of_their_mean_size": null}, "RPBE against r²SCAN+rVV10": {"on_each_member's_sign": {"agree": 3, "disagree": 0}, "on_each_pair's_order": {"agree": 0, "disagree": 0, "too_close_to_tell": 3}, "mean_difference": 0.227, "mean_absolute_difference_as_percent_of_the_mean_size": 43.6, "mean_absolute_difference_in_changes_between_members_as_percent_of_their_mean_size": null}}}]}